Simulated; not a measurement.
{"formula": "Mo5Si3", "space_group": "I4/mcm", "property": "relaxed structure and ground state", "method": {"name": "OFR2", "program": "VASP 6.6.1", "in_general": "The crystal is relaxed with density functional theory in VASP, a plane-wave PAW code, using OFR2, a meta-GGA functional that takes the density's Laplacian in place of the orbitals' kinetic energy, with spin. DFT starts from a learned potential's guess (PET-MAD or PET-OMat) where that lies near the starting structure, and from the starting structure too where the guess goes far. A few collinear magnetic orders are tried wherever a moment survives, and the relaxation keeps the starting symmetry unless such an order lowers it. All this is at 0 K, for perfectly ordered crystals, without zero-point energy, spin–orbit coupling, a Hubbard U or long-range dispersion forces. VASP gives the energies, forces and stresses, and our own optimiser moves the atoms and the cell, with the stress corrected for the finite cutoff. In our tests 14 of 17 magnets with up to four atoms gave a result, for 4 to 38 core-hours each, and most larger ones hadn't after three hours on 16 CPUs. Its stress missed its energy's slope by enough to move the volumes of elemental H, Mn and Fe by 4 to 5%, and its forces on Zr were noisy by up to 0.08 eV/Å. Two elements that it doesn't take here converged in it to energies that seem too low by over 0.1 eV per atom, and a compound could do the same.", "caveats": ["In our tests this functional took one or more elements, which it isn't run on, to energies that seem too low by over 0.1 eV per atom. A compound could do the same."]}, "structure": {"cell": {"a": 9.616, "c": 4.876}, "sites": [["Mo", "4b", 0, 0.5, 0.25], ["Mo", "16k", 0.0766, 0.2243, 0], ["Si", "4a", 0, 0, 0.25], ["Si", "8h", 0.1674, 0.6674, 0]], "relaxed_in": "OFR2", "starting_structure": "a measured one from the Crystallography Open Database", "before_relaxation": {"space_group": "I4/mcm", "cell": {"a": 9.62, "c": 4.9}, "sites": [["Mo", "4b", 0, 0.5, 0.25], ["Mo", "16k", 0.074, 0.223, 0], ["Si", "4a", 0, 0, 0.25], ["Si", "8h", 0.17, 0.67, 0]]}}, "values": {"volume_Å3_per_atom": 14.09, "density_g_per_cm3": 8.31, "formation_energy_eV_per_atom": -0.377, "band_gap_eV": 0.0, "magnetic_order": "none"}, "measured": ["Measured at an unlisted temperature: a = 9.620 Å and c = 4.900 Å (Acta Chemica Scandinavica 9, 1107, 1955; COD 1537674). The relaxed volume is 0.6% smaller. In the measured cell, the relaxed fractional coordinates put every atom within 0.04 Å of its measured place."], "notes_on_the_results": {"notes": ["Relaxed Mo₅Si₃: space group I4/mcm, 16 atoms in the primitive cell, 14.09 Å³ per atom, 8.31 g/cm³", "Neighbours: Mo1 has 10 Mo (2 at 2.44 and 8 at 3.01 Å) and 4 Si at 2.58 Å. Mo2 has 6 Si at 2.52 to 2.79 Å and 9 Mo at 2.71 to 3.22 Å. Si1 has 2 Si at 2.44 Å and 8 Mo at 2.59 Å. Si2 has 10 Mo at 2.52 to 2.79 Å.", "Formation energy: −0.377 eV per atom, from bcc Mo (space group Im-3m) and Si (space group Fd-3m).", "Magnetism: no moments. No lower state came from starting with parallel spins.", "Band gap (OFR2): none, so it is a metal. The density of states at the Fermi level, averaged over about 0.1 eV, is 0.52 per eV per atom."]}, "run_times": {"this_calculation": ["The learned potential PET-MAD, first guess at the structure, which DFT may not use (16 atoms): 11 s on 4 vCPUs (AMD EPYC).", "VASP, OFR2 single point, 2 runs (16 atoms, light settings): 3.6 min (24 k-points, spin-polarised) and 4.5 min (160 k-points) on 4 vCPUs (Intel Xeon).", "VASP, OFR2 single point, 2 runs (16 atoms): 3.3 min (192 k-points) and 3.9 min (160 k-points, spin-polarised, light settings) on 16 vCPUs (AMD EPYC).", "The learned potential PET-OMat, finite-difference Hessian to precondition DFT's relaxation, 2 runs (16 atoms): 10 to 11 s each on 4 vCPUs (AMD EPYC).", "VASP, OFR2 relaxation, 2 runs (16 atoms): 5.1 min (81 k-points, 4 steps) and 6.9 min (192 k-points, 3 steps) on 16 vCPUs (AMD EPYC).", "VASP, OFR2 single point with band energies (16 atoms, 192 k-points, bands at 82 k-points): 8.1 min on 16 vCPUs (AMD EPYC).", "Together these used 7.9 vCPU-hours."]}}